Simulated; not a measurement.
{"formula": "Ni9Pt2Ge", "space_group": "P4/mmm", "property": "magnetic ground state among collinear orders", "method": {"name": "r²SCAN", "program": "dft", "known_error": "On metals of V to Ni other than oxides and halides in our tests, it told rightly whether a magnet has a net moment or is an antiferromagnet in 82 of 96, made strong magnets' net moments 14% too large on average, and gave moments to 13 of 22 that have no magnetic order. Its competing phases and elements may have used any of our builds. Put on one zero, their energies agreed within 0.13 meV per atom in nine of ten, but about one magnetic run in fifty ended in another state."}, "notes": ["The moments are spins alone, and a site's is that within a sphere whose radius is about 0.4 of its atom's shortest bond.", "A label such as Ni1 counts that element's sites, in the structure's order.", "The values with spin–orbit coupling rest on a further run, with no atom moved and the spins started along c. All the others leave it out.", "Moments that are too large can reverse the polarisation's sign, as they do in iron.", "In our tests r²SCAN made most magnetic metals' net moments too large, a few by over half. A weak moment can be several times too large, and even a large one may not be real."], "caution": "Some of these results are doubtful; see the notes after them.", "values": {"magnetic_order": "ferromagnetic", "kind_of_order_is_decided_in_this_method": true, "net_moment_μB_per_formula_unit": 6.13, "magnetisation_T": 0.51, "site_moments_μB": {"Ni1": 0.5, "Ni2": 0.9, "Ni3": 0.82, "Ni4": 0.53, "Pt": 0.3}, "spin_polarisation_at_fermi_level_percent": -64, "with_spin_orbit": {"sizes_of_spin_moments_μB": {"Ni": {"from": 0.49, "to": 0.9}, "Pt": 0.29}, "net_spin_moment_μB_per_formula_unit": 6.06}, "without_it_on_the_same_k_points": {"sizes_of_spin_moments_μB": {"Ni": {"from": 0.49, "to": 0.91}, "Pt": 0.3}, "net_spin_moment_μB_per_formula_unit": 6.12}, "list_of_orders": [{"order": "parallel spins", "energy_meV_per_magnetic_atom": 0}, {"order": "spins opposed in none of the Ni3–Ni4 pairs at 2.55 Å, none of the Ni2–Ni2 pairs at 2.55 Å and all of the Ni4–Ni4 pairs at 3.41 Å (0.5 to 0.9 μB on only 8/9 of the Ni)", "energy_meV_per_magnetic_atom": 9.8}, {"order": "spins opposed in half of the Ni2–Ni2 pairs at 2.55 Å and all of the Ni4–Ni4 pairs at 3.41 Å (0.3 to 0.8 μB on only 2/3 of the Ni)", "energy_meV_per_magnetic_atom": 46}]}, "structure": {"cell": {"a": 3.607, "c": 10.71}, "sites": [["Ni", "1a", 0, 0, 0], ["Ni", "2e", 0, 0.5, 0.5], ["Ni", "2g", 0, 0, 0.3278], ["Ni", "4i", 0, 0.5, 0.1596], ["Pt", "2h", 0.5, 0.5, 0.3322], ["Ge", "1c", 0.5, 0.5, 0]], "relaxed_in": "r²SCAN", "starting_structure": "a calculated one from the Alexandria database"}, "ground_state": {"method": "r²SCAN", "program": "dft", "energy_above_hull_meV_per_atom": 21}, "notes_on_the_results": {"notes": ["By their coarse meshes of k-points, the list's energies can be several meV off.", "The polarisation is averaged over about 0.1 eV, and is negative since it favours the minority spin.", "This is the lowest state found from 21 collinear starts. The list's distances and energies, per Ni, are from rougher runs with fewer k-points, on the structure relaxed from parallel spins. With the two compared states relaxed and with the full k-points, the best other state lies 8.6 meV per Ni higher. The list leaves out further states, from +46 up."]}}